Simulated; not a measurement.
{"property": "capture of carriers at a defect's level", "host": "α-Al₂O₃", "formula": "Al2O3", "space_group": "R-3c", "defect": "Mg on a site of Al next to a vacancy of O", "symbol": "Mg_Al–v_O", "level": "(0/-1)", "series": ["Capture at the levels of Mg_Al–v_O in α-Al₂O₃", "Capture at the (0/-1) level of Mg_Al in α-Al₂O₃, alone and with a neighbouring defect", "Capture at the (0/-1) level of v_O in α-Al₂O₃, alone and with a neighbouring defect"], "method": "Every value is calculated by DFT, and not measured, in our plane-wave PAW DFT code. Each is under its method's name: the screened hybrid HSE06; DD-r²SCAN, which is r²SCAN with a share of 1/ε∞ = 0.322 of unscreened exact exchange; the middle-range hybrid HISS; or plain r²SCAN, whose gap is too narrow. The cell has 190 sites, on r²SCAN's lattice, with one mean-value k-point and smooth cutoffs centred on 510 eV (HSE06 and HISS) and 540 eV (DD-r²SCAN and r²SCAN). Each charge's start came from a search of many sites, shapes and spins in r²SCAN and HSE06, on an earlier build. HSE06 relaxed those starts. To find two states that a downhill path joins, one charge's structure is then given the other charge and relaxed. Each method relaxed both states at those spins, and followed each along the line through the minima, with closed shells kept unpolarised. Lower electronic states were searched for at both minima's structures, and not at the other points. The points take a looser SCF tolerance than the default, which moved a test's energy by under 0.2 meV. Where the carrier leaves its orbital on the defect, the difference of the two curves is extended as a straight line. Levels have Kumagai and Oba's correction (Phys. Rev. B 89, 195205), and count from that method's own band edges. The ions beyond the cell are added, as a second vibration that a point charge displaces, to the relaxation energies, Huang–Rhys factors, light, barriers and cross-sections. Cross-sections follow Alkauskas, Yan and Van de Walle (Phys. Rev. B 90, 075202), on each method's anharmonic curves. All take HSE06's electron–phonon coupling with the bands within 26 meV of the edge, uncorrected for the cell's charge, and a point charge's Sommerfeld factor at HSE06's harmonic mean mass. That analysis is by our own code. There is no spin–orbit coupling, dispersion term, vibrational entropy or narrowing of the gap by vibrations.", "lab_check": {"result": "This kind missed most of the marks that were set before it was compared with measurements. Only its levels passed. The figures are HSE06's, mostly for Si, Ge and GaN, and no gate oxide or silicon nitride was checked.", "levels": "Passed in HSE06 and DD-r²SCAN, and missed in the other two. 55 of 57 were found, and missed by 0.13 eV on average (10% of the gap), and by up to 0.67. DD-r²SCAN's missed by 0.13, HISS's by 0.18 and r²SCAN's by 0.28. Differences within a host missed by 0.14 eV, which is 90% of their mean size, though those over 0.2 eV had the right sign in 93% of pairs. The only three in oxides (Ga₂O₃ and ZnO) were all about 0.4 eV too shallow (34 to 71% of their depth). HSE06's gaps of GaN and AlN are 8% too narrow, and the other hybrids' 5 to 16% too wide. Oxides' gaps may be further off.", "relaxation_energies": "Missed. 20 were too large by 0.17 eV on average (53% of the measured mean), as an offset and not a factor, and the other hybrids' were larger still. In GaN about 0.07 eV of that comes from how the measured ones are defined. Changes within a host were good to 28%, and those over 0.1 eV had the right sign in 96% of pairs. Ten phonon energies were 37% too low, largely as they leave out the ions beyond the cell.", "light": "Missed. All 16 energies were too low, by 0.45 eV on average (17%; DD-r²SCAN's missed by 12% and HISS's by 11%) and by up to 1.3 in ZnO, though changes over 0.2 eV within a host all had the right sign. Ten widths in GaN were within 11% on average, but their order was unreliable.", "cross_sections": "Missed badly. 30 of 44 got a value. The 16 that release under three times their relaxation energy were off by a median factor of 10, and by up to 10⁵. The other 14 were off by a median factor of about 6,000, and by up to 10¹⁰ or more, nearly all too low, as were all 7 at attractive centres.", "barriers": "Missed. The cross-sections' own had a value for only 11, which missed by 0.02 eV on average, or as much as their size. Of the 16 classical barriers on the curves, 8 were under 0.1 eV, and the rest were 0.12 to 2.3 eV. So a high barrier or a small cross-section here doesn't show that the real capture is slow."}, "known_error": "A random sample, of 69 levels of 25 defects, was repeated in HSE06 in a cell about twice as large, at one k-point. In gaps over 2 eV the levels moved by 0.3% of the gap on average, the relaxation energies by 1.5% of their mean and the barriers by 5% of theirs. In narrower gaps those were 1.3%, 7% and 27%, the last mostly in a few cases. Cross-sections typically moved under twofold, but at worst by over 10⁵ (in Ge). By the later, fuller set of those repeats, about one in nine distances between the minima, and one in seven Huang–Rhys factors, moved by 10% or more. Searching 26 crossings in all coordinates changed their barriers by about 20% of their mean, and lowered 5 by over 0.1 eV. In a small cell, VASP's HSE06 repeated 172 sums of the two relaxation energies to 0.3% of their mean in the wider gaps, and to 0.5% in the narrower. In one more it ended in another electronic state, and was 55% higher. A barrier that rests on an extended curve is rough. Searching 61 defects again, with three times the random moves, found a lower state at 7 of their 183 stable charges (4%).", "definitions": "Q is the mass-weighted distance along the straight line from the higher charge's minimum (x = 0) to the lower's (x = 1). A charge's relaxation energy is its energy at the other's structure above its own minimum. Its phonon energy is from the cell's curvature along Q about that minimum, and its Huang–Rhys factor counts the phonons in its relaxation. A barrier on the curves is the least classical energy at which the two states meet, with the carrier at its band's edge. Tunnelling or a crossing off the line can make a real activation energy far lower, and a repulsive centre's field adds to it. Marcus's is (released − λ)²/4λ, for the mean relaxation energy λ, where the two are within twofold. A capture is inverted if it releases more than the final charge's relaxation energy. Light's energies are vertical ones, between the level and that band's edge. They're given where they lie in the gap and both charges keep the carrier on the defect, and don't show that it glows. A width is at half height, for a Gaussian. It takes one vibration along the line for all those in the cell, and so is narrower than they would give wherever soft and stiff ones both take part. A cross-section is for direct capture by many phonons alone, into one final structure, and is the coefficient over √(3kT/m), with the density-of-states mass. It leaves out capture through excited or hydrogen-like states, other vibrations, Auger capture and light, so a real one can be far larger. The carrier is taken to be in its band, though many oxides trap holes by themselves. A host's atom between the sites, with an empty site beside it, has sometimes just swung aside by about 1 Å, with its bonds whole. A small v is a vacancy.", "band_gap_eV": {"HSE06": 8.11, "DD-r²SCAN": 10.15, "HISS": 9.45, "r²SCAN": 7.15}, "level_above_valence_band_eV": {"HSE06": 4.65, "DD-r²SCAN": 5.88, "HISS": 5.41, "r²SCAN": 3.92}, "distance_between_the_minima_u½Å": {"HSE06": 1.76, "DD-r²SCAN": 1.75, "HISS": 1.78, "r²SCAN": 1.72}, "longest_move_of_an_atom_Å": {"HSE06": 0.22, "DD-r²SCAN": 0.22, "HISS": 0.23, "r²SCAN": 0.22}, "part_of_each_relaxation_energy_from_ions_beyond_the_cell_eV": 0.39, "states": [{"charge": 0, "net_spin_μB": 1, "structure_in_HSE06": "One Mg lies on a 6-fold site of Al, with 5 O at 1.94 to 2.08 Å. A 4-fold site of O is empty, 1.83 Å from the Mg.", "relaxation_energy_eV": {"HSE06": 1.64, "DD-r²SCAN": 1.7, "HISS": 1.73, "r²SCAN": 1.6}, "phonon_energy_meV": {"HSE06": 58, "DD-r²SCAN": 60, "HISS": 60, "r²SCAN": 58}, "Huang_Rhys_factor": {"HSE06": 25.0, "DD-r²SCAN": 25.0, "HISS": 26.0, "r²SCAN": 24.0}}, {"charge": -1, "net_spin_μB": 0, "structure_in_HSE06": "One Mg lies on a 6-fold site of Al, with 5 O at 1.96 to 2.20 Å. A 4-fold site of O is empty, 1.70 Å from the Mg.", "relaxation_energy_eV": {"HSE06": 1.59, "DD-r²SCAN": 1.64, "HISS": 1.67, "r²SCAN": 1.55}, "phonon_energy_meV": {"HSE06": 58, "DD-r²SCAN": 60, "HISS": 59, "r²SCAN": 59}, "Huang_Rhys_factor": {"HSE06": 24.0, "DD-r²SCAN": 25.0, "HISS": 25.0, "r²SCAN": 23.0}}], "electron_capture": {"reaction": "Mg_Al–v_O(0) + e⁻ → Mg_Al–v_O(-1)", "centre": "neutral", "energy_released_eV": {"HSE06": 3.47, "DD-r²SCAN": 4.27, "HISS": 4.03, "r²SCAN": 3.23}, "Marcus's_barrier_eV": {"HSE06": 0.53, "DD-r²SCAN": 1.01, "HISS": 0.8, "r²SCAN": 0.44}, "emitted_light_eV": {"HSE06": 1.88, "DD-r²SCAN": 2.63, "HISS": 2.36, "r²SCAN": 1.68}, "its_width_at_0_K_eV": {"HSE06": 0.77, "DD-r²SCAN": 0.78, "HISS": 0.79, "r²SCAN": 0.76}, "absorbed_light_that_frees_the_carrier_eV": {"HSE06": 5.1, "DD-r²SCAN": 5.97, "HISS": 5.76, "r²SCAN": 4.82}, "direct_multiphonon_cross_section_at_300_K_cm²": {"HSE06": 1.2e-18, "DD-r²SCAN": 2.6e-22, "HISS": 9.2e-21, "r²SCAN": 7.7e-18}, "its_range_among_the_hybrids_in_decades": 3.7, "in_HSE06": {"coupling_eV_per_u½Å": 0.15, "coupling_taken_at": "Mg_Al–v_O(-1)", "Sommerfeld_factor_at_300_K": 1.0, "coefficient_at_300_K_cm³_per_s": 2.3e-11, "cross_section_cm²": {"150 K": 7.5e-19, "450 K": 3.5e-18}, "its_activation_energy_near_300_K_eV": 0.05}}, "hole_capture": {"reaction": "Mg_Al–v_O(-1) + h⁺ → Mg_Al–v_O(0)", "centre": "attractive", "energy_released_eV": {"HSE06": 4.65, "DD-r²SCAN": 5.88, "HISS": 5.41, "r²SCAN": 3.92}, "barrier_rests_on_an_extended_curve_in": "r²SCAN", "barrier_on_the_curves_eV": {"DD-r²SCAN": "over 2.5"}, "Marcus's_barrier_eV": {"HSE06": 1.43, "DD-r²SCAN": "over 2.5", "HISS": 2.03, "r²SCAN": 0.88}, "emitted_light_eV": {"HSE06": 3.01, "DD-r²SCAN": 4.18, "HISS": 3.68, "r²SCAN": 2.33}, "its_width_at_0_K_eV": {"HSE06": 0.8, "DD-r²SCAN": 0.82, "HISS": 0.82, "r²SCAN": 0.79}, "absorbed_light_that_frees_the_carrier_eV": {"HSE06": 6.24, "DD-r²SCAN": 7.52, "HISS": 7.08, "r²SCAN": 5.47}, "doubts_on_the_cross_section": "An attractive centre often captures much faster through its hydrogen-like states.", "direct_multiphonon_cross_section_at_300_K_cm²": {"HSE06": "under 1e-24", "DD-r²SCAN": "under 1e-24", "HISS": "under 1e-24", "r²SCAN": 2.3e-22}, "in_HSE06": {"coupling_eV_per_u½Å": 0.0031, "coupling_taken_at": "Mg_Al–v_O(0)", "Sommerfeld_factor_at_300_K": 15.0}}, "agreement_between_methods": {"the_level_lies": {"in the gap's upper half": "HSE06, DD-r²SCAN, HISS and r²SCAN"}, "the_lower_barrier_on_the_curves_is": {"the electron's": "HSE06, DD-r²SCAN, HISS and r²SCAN"}, "the_electron's_capture_is": {"inverted": "HSE06, DD-r²SCAN, HISS and r²SCAN"}, "the_hole's_capture_is": {"inverted": "HSE06, DD-r²SCAN, HISS and r²SCAN"}, "range_of_λ_among_the_hybrids_as_percent_of_its_mean": 5}, "atoms_in_HSE06": {"orbital_that_takes_the_carrier": "By Löwdin's projections at x = 0.5 and one k-point, which can make like atoms differ, it has 28% on Al1 (mostly p), 16% on Al2 (mostly p), 14% on Al3 (mostly p) and 7% on Mg1 (mostly s), and 1% on the half of the atoms that is furthest from the defect.", "bonds_and_near_distances_that_change_most_Å_from_0_to_-1": ["Al3–Al1 3.718 → 3.406", "Al1–Mg1 3.284 → 2.976", "Al1–Al2 2.912 → 2.680", "O8–Al1 1.887 → 2.079", "O5–Mg1 2.079 → 2.203", "Al2–O9 1.805 → 1.877", "O7–Al1 1.937 → 1.999", "O10–Al3 1.791 → 1.852", "Al4–O6 1.905 → 1.851"], "shortest_distances_between_a_vacancy's_neighbours_Å": ["Al–Al 2.79 → 2.64 (2.65 in the perfect crystal)", "Al–Al 2.91 → 2.68 (2.79 in the perfect crystal)", "Al–Mg 2.88 → 2.74 (2.79 in the perfect crystal)", "Al–Mg 3.28 → 2.98 (3.22 in the perfect crystal)", "Al–Mg 3.54 → 3.31 (3.50 in the perfect crystal)", "Al–Al 3.72 → 3.41 (3.50 in the perfect crystal)"], "columns": "atom | place at x = 0, in Å from the defect's middle | move to x = 1, in Å | moments at x = 0 and 1, in μB | Bader charges likewise", "nearest_atoms": ["Mg1 | 0.46 0.69 -0.39 | -0.06 -0.09 0.08 | 0.14 0.00 | 1.72 1.70", "O1 | -0.30 2.27 0.43 | 0.00 0.00 0.01 | 0.01 0.00 | -1.72 -1.72", "O2 | 2.22 0.55 0.43 | 0.00 0.00 0.00 | 0.01 0.00 | -1.72 -1.72", "Al1 | 0.51 -2.13 1.30 | -0.11 0.14 -0.12 | 0.22 0.00 | 2.05 1.28", "Al2 | -1.98 -0.70 1.76 | 0.08 -0.01 -0.07 | 0.14 0.00 | 2.50 2.49", "O3 | 1.21 -0.61 -1.81 | 0.01 0.00 -0.02 | 0.02 0.00 | -1.73 -1.73", "O4 | -1.05 0.65 -1.81 | 0.00 0.01 -0.01 | 0.02 0.00 | -1.74 -1.74", "O5 | 1.19 1.99 -1.83 | 0.01 -0.01 0.01 | 0.00 0.00 | -1.72 -1.72", "Al3 | -2.00 -0.68 -1.03 | 0.07 -0.01 0.07 | 0.11 0.00 | 2.53 2.51", "O6 | -2.61 -1.92 0.39 | -0.06 -0.04 -0.01 | 0.04 0.00 | -1.76 -1.76", "O7 | 1.18 -0.81 2.54 | 0.01 0.02 0.02 | 0.03 0.00 | -1.74 -1.74", "O8 | 1.19 -3.34 2.58 | 0.00 0.03 -0.01 | 0.00 0.00 | -1.73 -1.72", "O9 | -3.59 -0.80 2.56 | 0.03 -0.01 -0.01 | 0.00 0.00 | -1.73 -1.73", "O10 | -3.62 -0.58 -1.79 | 0.03 0.00 0.01 | 0.00 0.00 | -1.73 -1.73", "Al4 | -4.31 -2.07 1.24 | 0.01 0.00 0.00 | 0.00 0.00 | 2.59 2.59"]}, "curves_in_HSE06": {"columns": "x | Q in u½Å | the cell's energy in eV above its own minimum, of Mg_Al–v_O(0) | of Mg_Al–v_O(-1). Brackets mark a point that the curve leaves out, as one charge's electrons are changing their state there or before it, and a dash one that wasn't obtained.", "points": ["-1.41 | -2.48 | 2.613 | (6.295)", "-1.04 | -1.84 | 1.408 | 4.679", "-0.69 | -1.21 | 0.604 | 3.279", "-0.34 | -0.59 | 0.142 | 2.093", "0.00 | 0.00 | 0.000 | 1.195", "0.25 | 0.44 | 0.078 | 0.681", "0.50 | 0.88 | 0.312 | 0.307", "0.75 | 1.32 | 0.700 | 0.078", "1.00 | 1.76 | 1.243 | 0.000", "1.34 | 2.35 | 2.221 | 0.146", "1.68 | 2.96 | 3.507 | 0.608", "2.03 | 3.57 | 5.072 | 1.409", "2.38 | 4.19 | (6.883) | 2.612"]}, "host_crystal": {"primitive_cell_Å": ["-4.7596 0.0000 0.0000", "2.3798 -4.1219 0.0000", "-2.3798 1.3740 4.3321"], "supercell_matrix": [[-2, -3, -1], [0, 2, -1], [3, 0, -1]], "nearest_image_Å": 12.7, "means_over_directions_in_r²SCAN": {"optical_permittivity": 3.1, "static_permittivity": 10.1, "mean_longitudinal_optical_phonon_meV": 108}, "masses_of_one_band_and_valley_in_HSE06": {"electron": {"density_of_states": 0.38, "harmonic_mean": 0.38}, "hole": {"density_of_states": 2.1, "harmonic_mean": 0.9}}}, "run_times": ["HSE06 relaxation and search for lower electronic states in our DFT code, 3 runs (189 atoms): 19 to 22 s each on one H100.", "HSE06 in our DFT code: both charges' relaxations, the points of both curves, and the searches for lower electronic states (189 atoms): 146 s on one H100.", "HSE06 relaxation of the perfect supercell, and band edges in the primitive cell, in our DFT code (190 atoms): 22 s on one H200.", "HSE06 electron–phonon couplings with the band edges in our DFT code (189 atoms): 108 s on one H100.", "DD-r²SCAN in our DFT code: both charges' relaxations, the points of both curves, and the searches for lower electronic states (189 atoms): 197 s on one H100.", "DD-r²SCAN relaxation of the perfect supercell, and band edges in the primitive cell, in our DFT code (190 atoms): 14 s on one H200.", "HISS in our DFT code: both charges' relaxations, the points of both curves, and the searches for lower electronic states (189 atoms): 202 s on one H100.", "HISS relaxation of the perfect supercell, and band edges in the primitive cell, in our DFT code (190 atoms): 28 s on one H200.", "r²SCAN in our DFT code: both charges' relaxations, the points of both curves, and the searches for lower electronic states (189 atoms): 625 s on 32 vCPUs (AMD EPYC 9755).", "r²SCAN relaxation of the perfect supercell, and band edges in the primitive cell, in our DFT code (190 atoms): 12 s on 32 vCPUs (AMD EPYC)."]}